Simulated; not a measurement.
{"formula": "CsBr", "space_group": "Pm-3m", "property": "an insulator's gap by GW with its levels iterated, and r²SCAN's screening held", "method": {"name": "evGW₀, starting from the crystal as relaxed in r²SCAN+rVV10", "program": "VASP 6.6.1; our DFT code", "as_run": ["evGW₀, by VASP on top of our DFT code's G₀W₀, on the structure that r²SCAN+rVV10 relaxed in our DFT code, without spin–orbit coupling or phonons. The levels in G are iterated, while the orbitals and the screening stay r²SCAN's."], "by_quantity": ["band gap, least direct gap: evGW₀"], "in_general": "The quasiparticle levels are put back into the Green's function until they reproduce themselves, while the orbitals and the screening stay r²SCAN's. That suits s and p semiconductors, and fails where r²SCAN's bands are poor. Spin–orbit coupling and phonons are left out. On nine simple solids it missed measured gaps, with phonons' effect removed, by 0.1 eV on average and 0.4 at worst. Our DFT code calculates the first step and VASP the further cycles. Our own scripts extrapolate the first step in plane waves and k-points, add the cycles' change, and interpolate onto denser bands."}, "notes": ["evGW₀, by VASP on top of our DFT code's G₀W₀, on the structure that r²SCAN+rVV10 relaxed in our DFT code, without spin–orbit coupling or phonons. The levels in G are iterated, while the orbitals and the screening stay r²SCAN's."], "caution": "Some of these results are doubtful; see the notes after them.", "values": {"band_gap_by_evGW₀_in_eV": 7.68, "least_direct_gap_by_evGW₀_in_eV": 7.68}, "structure": {"cell": {"a": 4.261}, "sites": [["Cs", "1a", 0, 0, 0], ["Br", "1b", 0.5, 0.5, 0.5]], "relaxed_in": "r²SCAN+rVV10", "starting_structure": "a measured one from the Crystallography Open Database"}, "notes_on_the_results": {"notes": ["Band gap by evGW₀: 7.68 eV, direct, at Γ. Other k-points, in another valley or along a flat band, lie so near an edge in energy that whether the gap is direct is too close to tell.", "Between the two edge states r²SCAN gives a gap of 5.38 eV, one step of GW from it gives 7.39 and evGW₀ gives 7.68.", "One step keeps only the share Z of the correction, 0.81 at the top and 0.86 at the bottom, and iterating the levels restores part of the rest.", "Convergence: the first step is our DFT code's, extrapolated in its k-mesh and basis, with a remainder that is fitted to higher cutoffs in small cells. What the cycles add to it is VASP's, on 32 k-points with the screening cut off at 100 eV. The numerical error is about ±0.08 eV, its largest part from the first step's extrapolations."], "on_the_method": {"caveats": ["The numerical error is about ±0.08 eV, its largest part from the first step's extrapolations."], "uncertainty_of_the_calculation": {"band gap": "0.08 eV"}}}, "run_times": {"this_calculation": ["Our DFT code, G₀W₀@r²SCAN quasiparticle energies with their ground state, 6 runs (2 atoms): from 4 s (2×2×2 k-mesh, 184 bands, 100 eV screening cutoff) to 4.1 min (2×2×2 k-mesh, 1,418 bands, 400 eV screening cutoff) on 4 vCPUs (AMD EPYC), summing to 5.8 min.", "Our DFT code, r²SCAN+rVV10 single point with band energies (2 atoms, 108 k-points, bands at 10 k-points): 1 s on 4 vCPUs (AMD EPYC)."]}}